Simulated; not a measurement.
{"formula": "CoPt3", "space_group": "Pm-3m", "property": "the elastic constants, and the bulk, shear and Young's moduli", "method": {"name": "small strains, starting from the crystal as relaxed in optB88-vdW", "program": "VASP 6.6.1", "run_in": "optB88-vdW", "as_run": ["VASP strained the relaxed crystal, in optB88-vdW."], "in_general": "The cell is strained slightly along each independent direction, its atoms are relaxed, and the elastic constants are read from the stresses, in the ground state's own method and magnetic order. The moduli are Hill's means for a dense polycrystal at 0 K. They say how a perfect crystal gives at first, and nothing of when it yields or breaks. Our DFT code, VASP or ABINIT gives the forces and stresses, and our own scripts fit the constants to them. Outside our DFT code they also relax the atoms, and they correct VASP's stress for its cutoff."}, "notes": ["VASP strained the relaxed crystal, in optB88-vdW."], "caution": "Some of these results are doubtful; see the notes after them.", "structure": {"cell": {"a": 3.888}, "sites": [["Co", "1a", 0, 0, 0], ["Pt", "3c", 0, 0.5, 0.5]], "relaxed_in": "optB88-vdW", "starting_structure": "a measured one from the Crystallography Open Database"}, "values": {"bulk_modulus_in_GPa": null, "shear_modulus_in_GPa": null, "Young's_modulus_in_GPa": null}, "notes_on_the_results": {"notes": ["Stiffness: no reliable result. A strained cell lies 2.0 meV per atom higher than it would if its stress were linear in the strain, so the stresses give no reliable elastic constants. That can happen where a strain lets an open shell's orbitals or spins settle into another state, or where the crystal is near an instability.", "A linear fit to the stresses all the same gives, in GPa, C₁₁ = 293, C₁₂ = 170, C₄₄ = 108 (atoms relaxed under strains of about 2%). Hill's mean of those gives a bulk modulus of 211 GPa and a shear modulus of 86.1 GPa. These numbers may be far off, and don't count as results."]}, "run_times": {"this_calculation": ["The learned potential PET-OMat, finite-difference Hessian to precondition DFT's relaxation, 3 runs (4 atoms): 1 s each on 4 vCPUs (AMD EPYC), summing to 3 s.", "VASP, optB88-vdW relaxation in a fixed cell for the elastic constants, 3 runs (4 atoms, 19×19×19 k-mesh, spin-polarised, 1 step): 12 to 90 min each on 16 vCPUs (AMD EPYC), summing to 2.9 h.", "Together these used 46 vCPU-hours."]}}